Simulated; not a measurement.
{"formula": "CdZn3Se4", "space_group": "P-4m2", "property": "point defect", "of": {"defect": "interstitial Se"}, "method": {"name": "HSE06 supercell at one k-point, with the atoms held where r²SCAN+rVV10 left them after a search in PBEsol, and corrected for its size", "program": "VASP 6.6.1, with our DFT code for the band gap and the permittivities, and pydefect 0.10.1 for the correction", "known_error": "This sort of defect wasn't checked systematically, but donors' levels deeper than 0.1 eV were 0.3 eV from measured ones on average, and anion vacancies' 0.5 eV."}, "notes": ["Charges from +2 to −2 were calculated, in a supercell of 64 atoms whose images lie 11.5 Å apart. There, at one mean-value k-point, away from Γ, VASP relaxed 16 defect structures with PBEsol, and then, with r²SCAN+rVV10, the best at each charge that the defect held. A relaxation stops, often at its first step in the second functional, once it is predicted to gain under 4 meV more in the first or 8 meV in the second, and that gain is counted. One that runs out of steps may have up to 50 meV left. The size correction (after Kumagai and Oba) uses a static permittivity of 9.5 to 9.6 by axis.", "Each charge's spin was chosen in PBEsol, at a k-point that splits degenerate levels, so a higher one may be the true one. Only its likeliest places were calculated, so a lower one may have been missed. Only the nearest neighbours are listed, so longer bonds may be left out.", "The remaining notes are on the crystal's structure and ground state.", "The gap in r²SCAN+rVV10 is typically 20 to 30% too narrow, by our tests."], "values": {"host_band_gap_eV": 2.11, "stable_charges": [1, 0], "transition_levels": [{"charges": "+1/0", "above_valence_band_eV": 0.23, "below_conduction_band_eV": 1.87}]}, "structure": {"cell": {"a": 4.051, "c": 11.604}, "sites": [["Cd", "1a", 0, 0, 0], ["Zn", "1d", 0, 0, 0.5], ["Zn", "2f", 0.5, 0.5, 0.2616], ["Se", "2g", 0, 0.5, 0.1432], ["Se", "2g", 0, 0.5, 0.6192]], "relaxed_in": "r²SCAN+rVV10", "starting_structure": "a calculated one from the Alexandria database"}, "ground_state": {"method": "r²SCAN+rVV10", "program": "our DFT code", "energy_above_hull_meV_per_atom": 10, "magnetic_order": "none"}, "notes_on_the_results": {"notes": ["VASP then ran HSE06 on three of the defect's structures and on the perfect cell, with the atoms held. Those are the states that were stable in r²SCAN or might become so, and the hybrid hasn't tested any other charge. The valence-band top is the perfect cell's highest level, moved by r²SCAN's step from its k-point to the true top, and the gap of 2.1 eV is HSE06's by our DFT code.", "As the Fermi level rises through the gap, the defect's charge goes from +1 to 0. (+1/0) lies 0.23 eV above the valence-band top and 1.87 eV below the conduction-band bottom. No negative state was found to be stable in the gap.", "Counting from the valence-band top, the study from r²SCAN+rVV10's energies, in the same gap, has (+1/0) at 0.23 eV.", "At a charge of 0, it has 1 Zn at 2.38 Å, 1 Se at 2.39 Å and 2 Cd at 2.80 to 2.83 Å, and one Se atom has moved 1.3 Å away from it. At a charge of +1, with one unpaired electron and 76% of the atoms' spin on two Se, it has 1 Se at 2.31 Å and 1 Zn at 2.43 Å, and one Se atom has moved 1.3 Å away from it."]}, "run_times": {"this_property": ["Our DFT code, r²SCAN single point, 2 runs (8 atoms): 9 s (50 k-points) and 14 s (196 k-points) on 4 vCPUs (AMD EPYC).", "Our DFT code, r²SCAN single point with band energies, 3 runs (8 atoms): from 7 s (50 k-points, bands at 3 k-points) to 16 s (50 k-points, bands at 58 k-points) on 4 vCPUs (AMD EPYC), summing to 33 s.", "Our DFT code, HSE06 single point (8 atoms, 50 k-points): 25 s on 16 vCPUs (AMD EPYC).", "Our DFT code, r²SCAN DFPT Γ-point phonons, permittivity and Born charges with their ground state (8 atoms, 100 k-points, 324-point k-mesh for the density and further k-points of its own for the field's response): 54 s on 16 vCPUs (AMD EPYC).", "pydefect, finite-size charge corrections, 17 runs: 2 to 4 s each on 4 vCPUs, summing to 43 s.", "Its runs, timed or not, include those on the perfect crystal, and the semilocal search for the defect's structures."]}}